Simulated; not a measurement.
{"formula": "MgO", "space_group": "Fm-3m", "property": "phonon spectrum", "method": {"name": "harmonic phonons by finite displacements in r²SCAN", "program": "The DFT code for the forces and phonopy 4.13 for the interpolation, with our own scripts for the force constants and sums", "known_error": "In our tests of r²SCAN on insulators without moments, the highest optical frequency at Γ, without any longitudinal shift, was typically 1.3% from the measured one (91 crystals) and the entropy at 298 K 1.2% (62), with nine in ten within about 6 and 4%, but one soft polar mode was 30% too low."}, "notes": ["The force constants are from frozen waves at 29 distinct wavevectors, on a superlattice that is at least 23 Å across.", "The LO–TO splitting is from Born charges and ε∞ found by perturbation theory with r²SCAN.", "The optical frequencies at Γ are without the shift of the longitudinal modes.", "The sums over the modes are given whether or not the crystal survives to each temperature, and leave out anharmonicity and thermal expansion.", "An instability between the calculated wavevectors could be missed, as could a weak one to a uniform strain.", "The Debye temperature is that of a Debye spectrum with the same mean frequency, and can lie far from the usual one, which rests on the sound waves.", "The dispersion's lines are in the reciprocal axes of the conventional cell, and run from Γ up to the wave that doubles the primitive cell. At ζ = 0 the longitudinal modes have their shift for that direction.", "The remaining notes are on the crystal's structure and ground state.", "The gap in r²SCAN is typically 20 to 30% too narrow, by our tests."], "caution": "The crystal's structure or ground state is in some doubt; see the notes after the results.", "structure": {"cell": {"a": 4.204}, "sites": [["Mg", "4a", 0, 0, 0], ["O", "4b", 0.5, 0.5, 0.5]], "relaxed_in": "r²SCAN", "starting_structure": "a measured one from the Crystallography Open Database"}, "values": {"has_imaginary_modes": false, "highest_frequency_cm-1": 719, "optical_frequencies_at_gamma_cm-1": [399, 399, 399], "highest_longitudinal_frequency_at_gamma_cm-1": 719, "frequencies_at_zone_boundary_cm-1": {"L": [279, 279, 367, 367, 551, 581], "X": [296, 296, 427, 450, 450, 559]}, "dispersion_cm-1": {"(ζ, 0, 0)": {"ζ = 0": [0, 0, 0, 399, 399, 719], "ζ = 1/4": [125, 125, 179, 406, 406, 695], "ζ = 1/2": [222, 222, 328, 423, 423, 632], "ζ = 3/4": [278, 278, 413, 442, 442, 573], "ζ = 1": [296, 296, 427, 450, 450, 559]}, "(ζ, ζ, 0)": {"ζ = 0": [0, 0, 0, 399, 399, 719], "ζ = 1/4": [150, 181, 260, 387, 414, 689], "ζ = 1/2": [268, 326, 377, 417, 463, 597], "ζ = 3/4": [297, 391, 403, 421, 497, 530], "ζ = 1": [296, 296, 427, 450, 450, 559]}, "(ζ, ζ, ζ)": {"ζ = 0": [0, 0, 0, 399, 399, 719], "ζ = 1/8": [99, 99, 173, 397, 397, 711], "ζ = 1/4": [185, 185, 331, 391, 391, 685], "ζ = 3/8": [251, 251, 377, 377, 463, 639], "ζ = 1/2": [279, 279, 367, 367, 551, 581]}}, "density_of_states": {"bin_width_cm-1": 40, "percent_of_modes": [0, 0, 0, 1, 2, 3, 8, 13, 6, 13, 22, 10, 5, 6, 5, 3, 2, 1]}, "mean_frequency_cm-1": 402, "mean_frequency_by_element_cm-1": {"Mg": 353, "O": 451}, "debye_temperature_of_the_mean_frequency_K": 771, "widest_gap_cm-1": 0, "zero_point_energy_meV_per_atom": 74.8, "vibrational_free_energy_meV_per_atom": {"50 K": 75, "100 K": 74, "200 K": 70, "298 K": 60, "600 K": -7, "1000 K": -150}, "vibrational_entropy_J_per_K_mol_atoms": {"50 K": 0.1, "100 K": 1.3, "200 K": 7.0, "298 K": 13.4, "600 K": 28.1, "1000 K": 40.2}, "isochoric_heat_capacity_J_per_K_mol_atoms": {"50 K": 0.4, "100 K": 3.9, "200 K": 13.2, "298 K": 18.3, "600 K": 23.0, "1000 K": 24.2}, "isochoric_specific_heat_at_298_K_J_per_g_K": 0.907, "mean_on_site_force_constant_N_per_m": {"Mg": 195, "O": 202}, "rms_displacement_along_one_axis_at_298_K_Å": {"Mg": 0.062, "O": 0.062}, "rms_displacement_along_one_axis_at_0_K_Å": {"Mg": 0.047, "O": 0.05}}, "measured": ["The measured heat capacity is 18.6 J/(K·mol of atoms), at 300 K (quoted by Nath et al., arXiv:1603.06924, 2016).", "The measured standard entropy is 13.5 J/(K·mol of atoms), at 298 K (quoted by the CRC Handbook of Chemistry and Physics, 2000).", "The measured highest infrared-active phonon that isn't an LO mode is 396 cm⁻¹, at 295 K, by infrared reflectance, on a single crystal (Sun et al., arXiv:0704.2267, 2007).", "A measured heat capacity is at constant pressure, and so tends to lie above one at constant volume. It also includes any share of the spins and of the conduction electrons.", "A measured entropy includes any share of the spins and of the conduction electrons, and what expansion adds, which a value at a fixed volume leaves out.", "A measured frequency includes anharmonicity, which a harmonic one leaves out, and a mode that the measurement doesn't see can lie higher.", "Measured: Debye temperature 950 K (cubic, single crystal).", "Measured: Debye temperature 941 K (periclase, single crystal, 298 K, from elastic constants).", "Measured: Debye temperature 946 K (limit as T approaches 0 K).", "Measured: heat capacity 37.2 J/(mol K), or 18.6 J/(K·mol of atoms) (periclase, 298 K).", "Measured: heat capacity 8.94 cal/(mol K) (periclase, 298 K).", "Measured: heat capacity 37.2 J/(mol K) (298 K, microcrystal).", "Measured: highest zone-centre phonon 396 cm⁻¹ (rocksalt, single crystal, 300 K, infrared spectroscopic ellipsometry).", "Measured: highest zone-centre phonon 401 cm⁻¹ (rocksalt, powder, IR absorption).", "Measured: highest zone-centre phonon 396.5 cm⁻¹ (rocksalt, single crystal, 295 K, infrared reflectance).", "Measured: standard entropy 6.4 cal/(mol K) (298 K, low-temperature heat capacity).", "Measured: zone-centre LO phonon 718 cm⁻¹ (NaCl type).", "Measured: zone-centre LO phonon 743 cm⁻¹."], "ground_state": {"method": "r²SCAN", "program": "dft", "energy_above_hull_meV_per_atom": 0, "magnetic_order": "none"}, "notes_on_the_results": {"notes": ["The zone's boundary is listed only where a wave doubles the cell. The softest mode there has 100% of its kinetic energy on Mg, and moves the atoms mostly across the wavevector. Mg moves furthest.", "The spectrum has no gap wider than 6 cm⁻¹.", "The remaining notes are on the crystal's structure and ground state.", "Learned potentials relaxed some other structures of this formula and put them higher, and DFT didn't calculate them, so one may still be lower."]}, "run_times": {"this_property": ["r²SCAN single point, 49 runs: from 2 s (2 atoms, 8×8×8 k-mesh) to 30 s (16 atoms, 64 k-points) on 4 vCPUs, summing to 15 min.", "r²SCAN DFPT permittivity and Born charges with their ground state (2 atoms, 8×8×8 k-mesh, 8×8×8 k-mesh for the field's response in a reduced basis): 8 s on 4 vCPUs (Intel Xeon).", "phonopy, phonon spectrum and thermal properties from given force constants (2 atoms): 17 s on 4 vCPUs (AMD EPYC).", "phonopy, phonon density of states from given force constants (2 atoms): 19 s on 4 vCPUs (AMD EPYC).", "phonopy, phonon dispersion from given force constants (2 atoms): 18 s on 4 vCPUs (AMD EPYC).", "Together these used 63 vCPU-minutes."]}}